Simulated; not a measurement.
{"formula": "AgAlP2S6", "space_group": "Fdd2", "property": "point defect", "of": {"defect": "Al vacancy"}, "method": {"name": "DD-RSH-CAM supercell at one k-point, with the atoms held where r²SCAN left them after a search in PBEsol, and corrected for its size", "program": "VASP 6.6.1, with our DFT code for the band gap and the permittivities, and pydefect 0.10.1 for the correction"}, "notes": ["Charges from +3 to −3 were calculated, in a supercell of 60 atoms whose images lie 10.8 Å apart. There, at one mean-value k-point, away from Γ, VASP relaxed 27 defect structures with PBEsol, and then, with r²SCAN, the best at each charge that the defect held. A relaxation stops, often at its first step in the second functional, once it is predicted to gain under 4 meV more in the first or 8 meV in the second, and that gain is counted. One that runs out of steps may have up to 50 meV left. The size correction (after Kumagai and Oba) uses a static permittivity of 7.4 to 12.9 by axis.", "The remaining notes are on the crystal's structure and ground state.", "r²SCAN puts Cu's and Ag's filled d levels too high, so such a compound's gap is typically 0.6 to 1.1 eV too narrow, and can close."], "caution": "Some of these results are doubtful; see the notes after them.", "structure": {"cell": {"a": 7.941, "b": 10.835, "c": 20.786}, "sites": [["Ag", "8a", 0, 0, 0], ["Al", "8a", 0, 0, 0.3304], ["P", "16b", 0.1132, 0.4408, 0.671], ["S", "16b", 0.0054, 0.2762, 0.8421], ["S", "16b", 0.0205, 0.2442, 0.5043], ["S", "16b", 0.0297, 0.265, 0.6643]], "relaxed_in": "r²SCAN", "starting_structure": "a guess, made by putting other elements into another crystal's structure, and relaxing or resizing it with learned potentials"}, "values": {"stable_charges": null, "transition_levels": null}, "ground_state": {"method": "r²SCAN", "program": "our DFT code", "energy_above_hull_meV_per_atom": 0, "magnetic_order": "none"}, "notes_on_the_results": {"notes": ["VASP then ran DD-RSH-CAM on eight of the defect's structures and on the perfect cell, with the atoms held. Those are the states that were stable in r²SCAN or might become so, and the hybrid hasn't tested any other charge. The valence-band top is the perfect cell's highest level, moved by r²SCAN's step from its k-point to the true top, and the gap of 3.9 eV is DD-RSH-CAM's by our DFT code. DD-RSH-CAM's share of exact exchange falls from 100% at short range to 20% at long range, which is the inverse of the crystal's electronic permittivity, and is half way between at 0.4 Å.", "Its levels in DD-RSH-CAM aren't settled, since at a charge of +3 a carrier has a wide orbital, which in so small a cell gains up to 0.3 eV too much by exchange with itself.", "Counting from the valence-band top, the study from r²SCAN's energies, in HSE06's gap of 3.2 eV, has (0/−3) at 1.09 eV. That puts (0/−3) 2.07 eV below HSE06's conduction-band bottom. That study's energy at a charge of 0 isn't plain r²SCAN's, whose self-interaction tends to spread a carrier. The trapped hole's energy is taken from its orbital, as calculated in the same structure without that carrier. Not all of that study's levels are settled.", "These further numbers aren't settled. By DD-RSH-CAM's own states, at +3, +2, +1, 0, −1, −2 and −3, (+3/+2) lies 0.17 eV above the valence-band top, (+2/0) lies 0.39 eV above the valence-band top, (0/−1) lies 1.20 eV above the valence-band top and (−1/−3) lies 1.64 eV above the valence-band top. The energy of so spread a hole depends on the cell. At its one k-point, the perfect crystal's highest filled level lies 0.09 eV below the valence-band top, and the hole gains up to 0.32 eV by exchange with itself.", "The remaining notes are on the crystal's structure and ground state.", "Only estimates put some other structures of this formula higher, so one may still be lower. They rest on stored DFT results in our DFT code's r²SCAN+rVV10, shifted by a fit to the scale of our DFT code's r²SCAN. Only the shift depends on structures that a learned potential relaxed."], "on_the_method": {"known_error": "This sort of defect wasn't checked systematically, but donors' levels deeper than 0.1 eV were 0.4 eV from measured ones on average, and anion vacancies' 0.2 eV."}}, "run_times": {"this_property": ["Our DFT code, r²SCAN DFPT permittivity and Born charges with their ground state (20 atoms, 32 k-points, further k-points of its own for the field's response): 85 s on 16 vCPUs (Intel Xeon).", "Our DFT code, RPA@r²SCAN dielectric matrix at one q-point with its ground state (20 atoms, 2 k-points, 1,865 empty bands, 150 eV screening cutoff): 2.3 min on 16 vCPUs (Intel Xeon).", "Our DFT code, DD-RSH-CAM single point (20 atoms, 32 k-points): 3.3 min on 16 vCPUs (Intel Xeon).", "Our DFT code, DD-RSH-CAM's screened stand-in single point with band energies (20 atoms, 32 k-points, bands at 1 k-point): 2.9 min on 16 vCPUs (Intel Xeon).", "Our DFT code, r²SCAN single point (20 atoms, 32 k-points): 20 s on 4 vCPUs (Intel Xeon).", "Our DFT code, HSE06 single point with band energies (20 atoms, 32 k-points, bands at 1 k-point): 3.0 min on 16 vCPUs (Intel Xeon).", "Our DFT code, r²SCAN single point with band energies (20 atoms, 63 k-points, bands at 4 k-points): 21 s on 4 vCPUs (Intel Xeon).", "Our DFT code, r²SCAN DFPT Γ-point phonons, permittivity and Born charges with their ground state (20 atoms, 32 k-points, further k-points of its own for the field's response): 69 s on 16 vCPUs (Intel Xeon).", "pydefect, finite-size charge corrections, 57 runs: 2 to 5 s each on 4 vCPUs (AMD EPYC), summing to 2.9 min.", "Its runs, timed or not, include those on the perfect crystal, and the semilocal search for the defect's structures."]}}